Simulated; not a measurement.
{"formula": "Sr3ZnBi", "space_group": "C2/m", "property": "relaxed structure and formation energy", "method": {"name": "r²SCAN+rVV10", "program": "dft"}, "notes": ["A learned potential took the relaxation's first steps, and DFT finished it. No distortion of lower symmetry was looked for, except any that an order of spins or orbitals brings, so the crystal may be unstable against one.", "The values with spin–orbit coupling rest on a further run, with no atom moved and the spins started along c. All the others leave it out.", "The hull is built from a list of measured and predicted phases of these elements, in the same method. Most of those were relaxed by a learned potential and then loosely by DFT, which in a few left the potential's cell as it was.", "Without spin–orbit coupling, which lowers free atoms of Tl, Pb, Bi and Po, the cohesive energy is too high.", "The states at the Fermi level are averaged over about 0.1 eV.", "A label such as Sr1 counts that element's sites, in the structure's order.", "The formation energy is relative to fcc Sr (ferromagnetic in r²SCAN+rVV10, unlike the real metal; the moments lower that metal by about 8 meV per Sr atom), hcp Zn and rhombohedral Bi.", "Our list of phases has no other structure of this formula, so none was compared."], "caution": "Some of these results are doubtful; see the notes after them.", "structure": {"cell": {"a": 17.623, "b": 4.551, "c": 9.396, "beta": 93.22}, "sites": [["Sr", "4i", 0.0455, 0, 0.1759], ["Sr", "4i", 0.2425, 0, 0.8155], ["Sr", "4i", 0.3932, 0, 0.4336], ["Zn", "4i", 0.2186, 0, 0.4572], ["Bi", "4i", 0.389, 0, 0.0716]], "relaxed_in": "r²SCAN+rVV10", "before_relaxation": {"source": "a calculated one from the Alexandria database", "space_group": "C2/m", "cell": {"a": 17.717, "b": 4.601, "c": 9.496, "beta": 93.19}, "sites": [["Sr", "4i", 0.047, 0, 0.1783], ["Sr", "4i", 0.2429, 0, 0.8161], ["Sr", "4i", 0.3928, 0, 0.4348], ["Zn", "4i", 0.2165, 0, 0.4497], ["Bi", "4i", 0.3905, 0, 0.0732]]}}, "values": {"formation_energy_eV_per_atom": -0.564, "energy_above_hull_meV_per_atom": 95, "cohesive_energy_eV_per_atom": 2.58, "band_gap_eV": 0.0, "states_at_fermi_level_per_eV_per_atom": 0.3, "unenhanced_sommerfeld_coefficient_mJ_per_K2_per_mol_of_atoms": 0.7, "density_g_per_cm3": 4.74, "volume_Å3_per_atom": 37.62, "magnetic_order": "antiferromagnetic", "kind_of_order_is_decided_in_this_method": true, "net_moment_μB_per_formula_unit": 0.0, "formation_energy_with_spin_orbit_eV_per_atom": -0.555, "band_gap_with_spin_orbit_eV": 0.0, "states_at_fermi_level_with_spin_orbit_per_eV_per_atom": 0.31, "dimensions_of_bonding": 3, "is_polar": false, "nearest_neighbours_Å": {"Zn–Zn": 2.64, "Sr–Zn": 3.1, "Sr–Bi": 3.4}, "neighbours": {"Sr1": "4 Bi (2 at 3.50 and 2 at 3.67 Å), 7 Sr (1 at 3.59 and 6 at 4.36 to 4.40 Å) and 1 Zn at 3.92 Å", "Sr2": "3 Zn (1 at 3.37 and 2 at 3.52 Å), 3 Bi (1 at 3.43 and 2 at 3.46 Å) and 6 Sr (2 at 3.97, 2 at 4.14 and 2 at 4.37 Å)", "Sr3": "3 Zn (1 at 3.10 and 2 at 3.22 Å), 1 Bi at 3.40 Å and 7 Sr at 3.90 to 4.40 Å", "Zn": "2 Zn at 2.64 Å (119° apart) and 7 Sr at 3.10 to 3.92 Å", "Bi": "8 Sr at 3.40 to 3.67 Å"}, "lowest_mixture_of_other_formulas": [{"formula": "Sr5Bi3", "space_group": "P6_3/mcm", "share_of_atoms": 0.533, "formation_energy_eV_per_atom": -1.096, "structure_is_from": "the Materials Project"}, {"formula": "SrZn", "space_group": "Pnma", "share_of_atoms": 0.4, "formation_energy_eV_per_atom": -0.184, "structure_is_from": "the Materials Project"}, {"formula": "Sr", "share_of_atoms": 0.067}], "energy_above_that_mixture_meV_per_atom": 95}, "notes_on_the_results": {"notes": ["Only some starts reach its moments, and DFT often gives such a metal moments that the real one lacks, so this one's may not be real.", "It has no gap, as the valence and conduction bands overlap, by at least 0.53 eV.", "With spin–orbit coupling it has no gap, as the valence and conduction bands overlap by at least 0.53 eV. Without it there is none, as they overlap by at least 0.53 eV. The two overlaps come from different k-points, so a change in them needn't all be the coupling's."], "on_the_method": {"known_error": "On compounds with a large volume per atom in our tests, it missed measured formation enthalpies by 0.06 eV per atom and volumes by 1.7% on average. Its competing phases and elements may have used any of our builds. Put on one zero, their energies agreed within 0.13 meV per atom in nine of ten, but about one magnetic run in fifty ended in another state."}}, "run_times": {"relaxation_and_ground_state": ["The learned potential PET-MAD, first guess at the structure, which DFT may not use (10 atoms): 11 s on 4 vCPUs (AMD EPYC).", "r²SCAN+rVV10 single point, 2 runs (10 atoms): 21 s (96 k-points, light settings) and 41 s (24 k-points, spin-polarised) on 4 vCPUs (Intel Xeon).", "r²SCAN+rVV10 single point, 7 runs (spin-polarised, light settings): from 18 s to 42 s (both of those: 10 atoms, 96 k-points) on 16 vCPUs, summing to 2.9 min.", "r²SCAN+rVV10 relaxation, 4 runs (10 atoms): from 30 s (270 k-points, 5 steps) to 2.4 min (270 k-points, spin-polarised, 5 steps) on 16 vCPUs (Intel Xeon), summing to 5.6 min.", "r²SCAN+rVV10 single point with band energies, 3 runs (10 atoms, 270 k-points, spin-polarised): from 50 s (bands at 46 k-points) to 1.9 min (bands at 30 k-points) on 16 vCPUs, summing to 4.4 min.", "r²SCAN+rVV10 single point with density of states (10 atoms, 60 k-points, 480-point k-mesh for the density of states, spin-polarised): 2.3 min on 16 vCPUs (Intel Xeon).", "r²SCAN+rVV10+SOC single point with density of states (10 atoms, 60 k-points, 480-point k-mesh for the density of states): 3.8 min on 16 vCPUs (Intel Xeon).", "r²SCAN+rVV10+SOC single point with band energies (10 atoms, 60 k-points, bands at 13 k-points): 2.0 min on 16 vCPUs (Intel Xeon).", "Together these used 5.7 vCPU-hours."]}}